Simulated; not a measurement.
{"formula": "BaFe2Se4", "space_group": "I4/m", "property": "magnetocrystalline anisotropy and orbital moments", "method": {"name": "r²SCAN with spin–orbit coupling, in the projected form, by second variation", "program": "dft", "known_error": "On insulators with first-row d³ or high-spin d⁵ ions in our tests, it missed the measured anisotropy by up to 0.35 meV per magnetic atom. On eight of those in the DFT code, second variation missed by up to 0.13 meV, which was half of that crystal's measured value, and gave the wrong sign for one with a tiny anisotropy. r²SCAN has no unique form for spins that can tilt. On 60 random magnets with small cells, in the DFT code but with older PAW data and coarser k-meshes, the spin–orbit part in its multicollinear form, which we trust less, differed from the projected form's by a median of 21%, and had the other sign for 6. In the projected form, second variation came within 10% of self-consistent runs for 56 of the 58 of those that had both."}, "notes": ["The anisotropy is for 0 K, and includes the dipolar energy. We haven't tested the orbital moments against measurements.", "The remaining notes are on the crystal's structure and ground state.", "A real form can lie above another if it is made at high pressure or temperature. DFT can also misrank two forms, as r²SCAN puts rutile above anatase, and hcp Co above bcc.", "r²SCAN can choose the wrong magnetic order, or give one to a crystal that really has none."], "caution": "Some of these results are doubtful; see the notes after them.", "values": {"anisotropy_constant_MJ_per_m3": -0.36, "anisotropy_energy_meV_per_magnetic_atom": -0.2, "easy_plane_at_right_angles_to": "c", "direction_is_clear_of_the_known_error": false, "orbital_moments_μB": {"spins along c": {"Fe": 0.07}, "spins along a": {"Fe": 0.07}}}, "structure": {"cell": {"a": 8.091, "c": 5.58}, "sites": [["Ba", "2a", 0, 0, 0], ["Fe", "4d", 0, 0.5, 0.25], ["Se", "8h", 0.1987, 0.3761, 0]], "relaxed_in": "r²SCAN", "starting_structure": "a calculated one from the Materials Project"}, "ground_state": {"method": "r²SCAN", "program": "dft", "energy_above_hull_meV_per_atom": 14, "magnetic_order": "antiferromagnetic"}, "notes_on_the_results": {"notes": ["In the calculated order, spins are opposed in all of the Fe–Fe pairs at 2.79 Å. The real crystal's pattern can be another.", "Spin–orbit coupling is added to the collinear state by second variation. In r²SCAN the spin moments within atomic spheres are Fe ±3.27 μB. Without spin–orbit coupling, and on a rough k-mesh, the gap is about 1.3 eV.", "The spins come out lying in the plane at right angles to c. Along c they cost 0.204 meV per magnetic atom more, so K = −0.358 MJ/m³, to within about 0.015 from the k-points and their smearing. In our tests on insulators semilocal functionals have missed by as much as this K, so which direction is easiest is in some doubt.", "In meV per magnetic atom, the energy along a less that along c is made of −0.134 from spin–orbit coupling in second variation and −0.070 from the dipolar fields between the atoms (without a sample's shape). Half the change in each element's spin–orbit energy is Ba +0.006, Fe +0.004, Se −0.139. That splits what two elements cause together equally between them, and would add up to the first part if second order were exact.", "Orbital moments are means over a site's atoms, projected on orthogonalised (Löwdin) atomic orbitals, in second variation, and positive where parallel to the atom's spin.", "The dipolar part is summed over the spin density of the run without spin–orbit coupling. It leaves out each atom's field on itself, taking an atom to be all the points that lie nearest to it.", "In its projected form, r²SCAN sees the spin density only along the direction that is being tested, so a tilt of the spins away from that direction has no exchange field.", "The finest k-mesh has 1,215 points, with a smearing of 0.05 eV. The directions are compared by their free energies at that smearing. The PAW data and the cutoff, of 561 eV, are the defaults of the DFT code.", "The remaining notes are on the crystal's structure and ground state.", "The crystal lies 14 meV per atom above another structure of this formula, one from our own calculations in space group Cccm.", "Without a U, the gap in r²SCAN of a compound with moments on an open d shell can be several times too narrow."]}, "run_times": {"this_property": ["r²SCAN single point (7 atoms, 45 k-points, spin-polarised): 15 s on 4 vCPUs (Intel Xeon).", "NumPy and SciPy, dipolar sum over the spin density: 7 s on 4 vCPUs (Intel Xeon).", "r²SCAN single point with force-theorem magnetic anisotropy, continued from the converged state, 2 runs (7 atoms, 45 k-points, spin-polarised): 1.8 min (360-point k-mesh for the non-self-consistent bands) and 3.3 min (1,215-point k-mesh for the non-self-consistent bands) on 4 vCPUs (Intel Xeon).", "Together these used 22 vCPU-minutes."]}}